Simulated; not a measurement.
{"formula": "Mg4Ga", "space_group": "Imma", "property": "Bader charges", "method": {"name": "r²SCAN, with Bader's analysis of the density", "program": "our DFT code", "known_error": "In our tests on over 100 crystals, our DFT code's and VASP's mean charges of an element differed by 0.01 e in the median, and by about 0.3 e at most, in perchlorates, where our DFT code's match a calculation with all the electrons."}, "notes": ["Sites are numbered by element in the order of the structure's list, and are given only where an element's atoms differ by 0.05 e or more.", "A Bader charge is not an oxidation state: in a salt it's usually smaller, and in an alloy it also counts how the atoms share the space.", "Our own script averages the atoms' charges, and gives any maximum of the density on a bond between two like atoms of a non-metal or metalloid to those atoms.", "Electrons between the atoms, as in an electride, count as an atom's unless the density has a maximum there."], "structure": {"cell": {"a": 4.665, "b": 5.919, "c": 15.053}, "sites": [["Mg", "4a", 0, 0, 0], ["Mg", "4e", 0, 0.25, 0.4006], ["Mg", "8h", 0, 0.0023, 0.8053], ["Ga", "4e", 0, 0.25, 0.6123]], "relaxed_in": "r²SCAN", "starting_structure": "a calculated one from the Alexandria database"}, "values": {"mean_charges_e": {"Mg": 0.72, "Ga": -2.89}, "charges_of_unlike_sites_e": {"Mg1": 0.32, "Mg2": 1.29, "Mg3": 0.64}, "mean_basin_volumes_Å3": {"Mg": 14.5, "Ga": 45.9}}, "ground_state": {"method": "r²SCAN", "program": "our DFT code", "energy_above_hull_meV_per_atom": 109, "magnetic_order": "none"}, "run_times": {"this_property": ["Our DFT code, r²SCAN single point with Bader charges (10 atoms, 480 k-points): 53 s on 4 vCPUs (Intel Xeon)."]}}